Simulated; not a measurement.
{"title": "A matched pair for the selective deposition of Ru: Ru(tmm)(CO)₃, with pyridine as the inhibitor, on Mo(110) and on SiO₂", "precursor": "Ru(tmm)(CO)₃ [tricarbonyl(trimethylenemethane)ruthenium]", "inhibitor": "pyridine", "co-reactant": "H₂ [hydrogen]", "series": ["Selective deposition: Ru(tmm)(CO)₃ [tricarbonyl(trimethylenemethane)ruthenium], after pyridine, on two surfaces. The first is each member in turn, and the second is amorphous SiO₂ with 4.1 OH per nm²", "Selective deposition: each precursor, after pyridine, on two surfaces. The first is bare Mo(110), and the second is amorphous SiO₂ with 4.1 OH per nm²", "Selective deposition: Ru(tmm)(CO)₃ [tricarbonyl(trimethylenemethane)ruthenium], after each inhibitor, on two surfaces. The first is bare Mo(110), and the second is amorphous SiO₂ with 4.1 OH per nm²"], "method": "Plane-wave PAW DFT, on periodic slabs. Learned potentials quenched any glass and proposed the poses and paths, and r²SCAN+rVV10 refined the lowest, so it gives the structures, bond lengths and charges. The other functionals' energies are single points on those structures, with hybrids only where the slab has a gap. A lower pose or path may exist, and only a few sorts of first reaction were searched. On a layer those were up to three sorts at what is left of the surface, and one attack on the inhibitor.", "known_errors": "Such calculations failed our test of whether they predict a measured selectivity. A kinetic rule, which we fixed beforehand, turned their energies into a call of growth on one surface, on the other, or with no selectivity. It was right for 22 of 50 published cases (44%), where always saying “no selectivity” is right for 25. Of the 25 selective cases it got 6 and had 3 backwards, and it called 9 of the other 25 selective. Where all the functionals agreed it was right for 19 of 38. On 24 further cases it got 11, as does that same guess. This tests the slabs, the energies and that rule together, and says nothing of any one energy's accuracy. The simpler comparisons of rates that are given here weren't tested themselves, and neither they nor the methods' agreement should be read as a forecast of whether or where a film grows. Each surface is one small, ideal patch, which is taken to stay as it is. A rate is that of the most reactive site that was found, however scarce, so a face with few such sites can seem as reactive as one with many. Steps, grain boundaries, dirt, later reactions, the precursor's decomposition in the gas and the growth of nuclei are left out, so a ratio of first steps' rates isn't a film's selectivity. This method's transition states missed our check against measurements: r²SCAN+rVV10 put 18 of 19, mostly of small molecules on silicon and metals, lower against the gas than experiments do, and was off by 0.38 eV on average (76% of their mean size, or 3.7 decades in a rate at 250 °C), and rev-vdW-DF2 by 0.30 eV (59%). A second check judged r²SCAN+rVV10's mean errors by pass marks that we fixed beforehand. Its measurements are mostly of small molecules, and its desorptions mostly of weakly bound ones, near 200 K. The 55 free-energy barriers to desorption from metals were 22% off, mostly too high, which passes, but is no better than guessing one value for all (rev-vdW-DF2 was 30% off, mostly too low, and misses). Without Au and Ag r²SCAN+rVV10's error is 32%, which would miss. The 31 on bare oxides and graphite were 18% off, which passes (rev-vdW-DF2 was 29% off, and misses). The 20 prefactors of desorption were 1.5 decades off, mostly too high, which only just passes, but is no better than guessing one value for all. The 16 free-energy barriers to a first reaction on metals were 26% off, mostly too low, which misses (rev-vdW-DF2 was 26% off, mostly too low, and misses). The 14 free-energy barriers to a layer's decomposition on metals were 51% off, mostly too high, which misses, and is no better than guessing one value for all (rev-vdW-DF2 was 50% off, and misses). The worst was four times too high, in a perfect layer that left its fragments no free site, and 3 more layers gave no value. The 10 chances that a precursor reacts at a collision were 4.2 decades off, too high in 8, which misses, and is no better than guessing one value for all (rev-vdW-DF2 was 4.0 decades off, too high in 8, and misses). About half of those references are our estimates from the dose that saturates a face, whereas the calculation is for its best site. The 12 chances that H₂ or CH₄ reacts at a collision with a metal were 1.6 decades off, too high in 12, which passes (rev-vdW-DF2 was 1.0 decades off, too high in 10, and passes). The 43 full layers' densities were 27% off, which misses. On metals the outcome was right for 42 of 43 molecules that react on heating, and 18 of 27 that leave whole, which misses. Another 5 of its slowest cases hadn't ended. No rate was checked for a precursor of Mo, Ru or Hf, on a native oxide, or for any precursor on a layer. The SiO₂ slab isn't in its lowest form. The values here count from the slab as it was prepared, unless they say otherwise.", "definitions": "Energies are electronic ones, in eV, with no zero-point term. A binding energy, a top and a reaction energy count from the surface and the molecule apart, and are negative where they lie lower. A reaction's top is its highest saddle, or what stands in for one, and its products may lie higher still. Its barrier is that top above the whole molecule's bound state, as it's given. No barrier was searched between that state and the gas or a path's start, so the desorption barrier is taken as the binding's size. A reaction's values are those of the site where its path was followed, and its product may lie lower at another. A table of the fastest reaction's rates takes each method's own fastest at each temperature. But on a layer each reaction's way in from the gas was followed too, and gives the top where it's the harder step. A layer's loss counts from the intact layer, with any co-reactant apart. It's that of one of the better-held molecules, so a weaker one may go sooner, and the last ones later. A method that has no value for it is given r²SCAN+rVV10's in the fates. Those and the uptakes are a freshly dosed layer's, before any co-reactant. A star marks what is bound to the surface, and ·H a molecule or ligand that has taken up a hydrogen.", "rates": {"about": "Rates are by transition-state theory, from each named method's energies on r²SCAN+rVV10's structures, with a value for each temperature. The spread is the range of the methods' logarithms. rev-vdW-DF2 and optB88-vdW are close kin, so their agreement shows little. Gases are ideal, with their translation, rigid rotation, symmetry number and spin. Calculated vibrations are r²SCAN+rVV10's harmonic ones, of the whole molecule and of the surface's light atoms that it engages. A small imaginary one counts as real, and any under 50 cm⁻¹ is raised to that. Estimated vibrations come from a rule of ours, which turns a gas's rigid motions into soft vibrations and is fitted to calculated ones, so their prefactors are only typical ones. On 919 calculated states, most of them outside that fit, it misses the free energy's thermal part by 12% on average (about 13-fold in a rate at 280 °C), and by far more with bulky ligands, so it's shifted to match a like calculated state where there is one. For a bulky precursor that is bonded or reacting on an insulator's layer, that shift instead comes from fits of ours to how tightly its structure is held, made on about 4,000 calculated states. With each face left out in turn, they miss those states' thermal part by 5% on average (about threefold in a rate at 250 °C). They're less sure in the most crowded states, and at a top that is no saddle. On a conductor's layer the same fits are used, and are less sure, since they were made on insulators. They're corrected there by half of their mean miss on the clean face, for that precursor or else for others. Every site is taken to cover 0.2 nm², to match the calculated one, to ignore its neighbours and to trap each molecule that strikes it while it's empty. Desorption follows from that by detailed balance. “At once” marks a constant over kT/h, about 10¹³ s⁻¹, where this theory fails and no spread is given. A reaction's rate is how fast an unreacted site is converted for good, if that were its only reaction. A product can fall back until its by-product leaves, or until a further step uses it up, which is assumed to take a second. Only the time that a site spends unreacted is counted, so a rate can exceed that step's. A layer's group that leaves as a molecule counts as lost only once it's in the gas. An H atom that splits off an arriving molecule on a metal is assumed not to return. The rate includes the wait for a molecule, so it can't exceed the collisions, and methods that all reach that limit may still differ on the barrier. Tunnelling, other conformers and a weakly bound molecule's free gliding are left out, so the spread isn't the whole error. These are single steps on an ideal face, and not rates of growth.", "celsius": [150, 250, 350], "pressures_Pa": {"precursor": 10, "inhibitor": 100, "co-reactant": 100}}, "surfaces": {"Mo(110)": {"is": "bare Mo(110)", "work_function_eV": {"r²SCAN+rVV10": 4.74}}, "SiO₂": {"is": "amorphous SiO₂ with 4.1 OH per nm²", "note": "This is one patch of 1.5 nm² of one glass, whose sites differ from each other and from other patches'. It has strained small rings, and hollows about 5 Å deep.", "its_form_here": "These are the values of another form of the surface, 0.02 eV below the prepared one in r²SCAN+rVV10, to which it relaxed once a molecule was taken off.", "slab's_band_edges_from_the_vacuum_eV": {"r²SCAN+rVV10": {"highest_filled": -7.92, "lowest_empty": -1.73}, "HSE06-D3(BJ)": {"highest_filled": -8.86, "lowest_empty": -1.55}}}}, "precursor_on_the_clean_surfaces": {"Mo(110)": {"cell": "1.12 nm², 64 atoms before the gas, 3×3 k-points and 540 eV", "doubts": ["Some of these results are doubtful; see the notes after them."], "whole_molecule": {"held_by": "4 bonds between its Ru and the face's Mo, 12 bonds between its C and the face's Mo and 3 bonds between its O and the face's Mo", "shortest_distances_Å": {"its Ru to the face's Mo": 2.58, "its C to the face's Mo": 2.08, "its O to the face's Mo": 2.05}, "its_most_stretched_bond": "Ru–C, by 74%", "bader_charge_of_the_bound_molecule_e": -3.07, "binding_energy_eV": {"r²SCAN+rVV10": -5.73, "rev-vdW-DF2": -5.14, "optB88-vdW": -4.86, "spread": "0.87 eV (15%)"}, "vibrations": "calculated", "desorption": {"log10_prefactor_per_second_at_250_C": 20.3, "log10_rate_constant_per_second": {"r²SCAN+rVV10": [-49.7, -36.3, -27.3], "rev-vdW-DF2": [-42.7, -30.7, -22.5], "optB88-vdW": [-39.4, -27.9, -20.2], "spread": [10.3, 8.4, 7.1]}}}, "fastest_reaction_by_r²SCAN+rVV10_at_250_C": {"equation": "Ru(tmm)(CO)₃ → C₇H₅O₃Ru* + H*, by C–H scission", "sort": "scission of one of its C–H bonds", "lengths_at_its_top_Å": {"C–H, parting": 1.61}, "bader_charge_of_the_gas's_atoms_at_its_end_e": -3.65, "barrier_eV": {"r²SCAN+rVV10": 0.55, "rev-vdW-DF2": 0.54, "optB88-vdW": 0.58, "spread": "0.04 eV (7%)"}, "top_eV": {"r²SCAN+rVV10": -5.18, "rev-vdW-DF2": -4.61, "optB88-vdW": -4.29, "spread": "0.89 eV (17%)"}, "reaction_energy_eV": {"r²SCAN+rVV10": -6.09, "rev-vdW-DF2": -5.43, "optB88-vdW": -5.11, "spread": "0.98 eV (16%)"}, "vibrations": "calculated and estimated", "log10_prefactor_per_second_at_250_C": 13.3}, "log10_rate_of_the_fastest_reaction_per_site_per_second": {"r²SCAN+rVV10": [4.2, 4.2, 4.1], "rev-vdW-DF2": [4.2, 4.2, 4.1], "optB88-vdW": [4.2, 4.2, 4.1], "spread": [0.0, 0.0, 0.0]}, "other_reactions": [{"equation": "Ru(tmm)(CO)₃ → Ru(tmm)(CO)₂* + CO*", "doubts": ["Some of these results are doubtful; see the notes after them."], "r²SCAN+rVV10": {"reaction_energy_eV": -5.9}, "notes_on_the_results": {"doubts": ["At 250 °C its product mostly falls back.", "Another proposed path, which might be lower, came to nothing in DFT.", "Its reaction energy is that of a lower form of the product, to which no way was calculated."]}}], "notes_on_the_results": {"doubts": ["The bound molecule has a bond far longer than in the gas (Ru–C, by 74%), so it's only loosely called whole. Its binding, and the barriers that count from it, are those of a molecule that has already opened or partly come apart."]}}, "SiO₂": {"cell": "1.45 nm², 101 atoms before the gas, 1×1 k-points and 540 eV", "whole_molecule": {"held_by": "1 hydrogen bond between its O and the face's H", "shortest_distances_Å": {"its O to the face's H": 2.04}, "bader_charge_of_the_bound_molecule_e": 0.04, "binding_energy_eV": {"r²SCAN+rVV10": -0.86, "rev-vdW-DF2": -0.73, "optB88-vdW": -1.06, "HSE06-D3(BJ)": -0.93, "ωB97M-V": -0.89, "spread": "0.33 eV (38%)"}, "vibrations": "calculated", "desorption": {"log10_prefactor_per_second_at_250_C": 17.6, "log10_rate_constant_per_second": {"r²SCAN+rVV10": [8.8, 10.5, 11.6], "rev-vdW-DF2": [10.3, 11.7, 12.7], "optB88-vdW": [6.3, 8.5, 9.9], "HSE06-D3(BJ)": [7.9, 9.8, 11.0], "ωB97M-V": [8.4, 10.2, 11.4], "spread": [4.0, 3.2, 2.8]}}}, "fastest_reaction_by_r²SCAN+rVV10_at_250_C": {"equation": "O–H* + Ru(tmm)(CO)₃ → O–Ru(CO)₃(tmm·H)*", "doubts": ["Some of these results are doubtful; see the notes after them."], "sort": "addition of the face's O–H to its tmm ligand and its Ru", "lengths_at_its_top_Å": {"O–H, parting": 1.51, "H–C, forming": 1.3, "Ru–O, forming": 3.41}, "bader_charge_of_the_gas's_atoms_at_its_end_e": 0.73, "barrier_eV": {"r²SCAN+rVV10": 1.03, "rev-vdW-DF2": 0.96, "optB88-vdW": 0.96, "HSE06-D3(BJ)": 1.05, "ωB97M-V": 1.02, "spread": "0.09 eV (9%)"}, "top_eV": {"r²SCAN+rVV10": 0.17, "rev-vdW-DF2": 0.24, "optB88-vdW": -0.1, "HSE06-D3(BJ)": 0.12, "ωB97M-V": 0.13, "spread": "0.34 eV (200%)"}, "reaction_energy_eV": {"r²SCAN+rVV10": -1.23, "rev-vdW-DF2": -1.05, "optB88-vdW": -1.39, "HSE06-D3(BJ)": -1.19, "ωB97M-V": -1.33, "spread": "0.34 eV (28%)"}, "vibrations": "calculated", "log10_prefactor_per_second_at_250_C": 12.0, "notes_on_the_results": {"doubts": ["By r²SCAN+rVV10 at 250 °C its product mostly falls back, so its rate rests on the assumed further step, and would be higher if that is quicker.", "Its reaction energy is that of a lower form of the product, to which no way was calculated."]}}, "log10_rate_of_the_fastest_reaction_per_site_per_second": {"r²SCAN+rVV10": [-3.4, -3.8, -5.5], "rev-vdW-DF2": [-4.3, -5.5, -6.9], "optB88-vdW": [-0.3, -2.2, -4.2], "HSE06-D3(BJ)": [-2.8, -4.1, -5.8], "ωB97M-V": [-3.0, -3.0, -4.6], "spread": [4.0, 3.3, 2.7]}, "other_reactions": [{"equation": "Ru(tmm)(CO)₃ → Ru(tmm)(CO)₂* + CO", "doubts": ["Some of these results are doubtful; see the notes after them."], "r²SCAN+rVV10": {"reaction_energy_with_the_by_product_in_the_gas_eV": 0.93}, "notes_on_the_results": {"doubts": ["Its saddle is very loose, or another motion's."]}}]}}, "inhibitor_on_the_clean_surfaces": {"Mo(110)": {"cell": "1.12 nm², 64 atoms before the gas, 3×3 k-points and 510 eV", "whole_molecule": {"held_by": "1 bond between its N and the face's Mo and 9 bonds between its C and the face's Mo", "shortest_distances_Å": {"its N to the face's Mo": 2.08, "its C to the face's Mo": 2.2}, "its_most_stretched_bond": "C–N, by 6%", "bader_charge_of_the_bound_molecule_e": -1.15, "binding_energy_eV": {"r²SCAN+rVV10": -3.17, "rev-vdW-DF2": -2.86, "optB88-vdW": -2.65, "spread": "0.52 eV (16%)"}, "vibrations": "calculated", "desorption": {"log10_prefactor_per_second_at_250_C": 18.3, "log10_rate_constant_per_second": {"r²SCAN+rVV10": [-19.7, -12.4, -7.5], "rev-vdW-DF2": [-16.0, -9.4, -5.0], "optB88-vdW": [-13.6, -7.4, -3.3], "spread": [6.1, 5.0, 4.2]}}}, "fastest_reaction_by_r²SCAN+rVV10_at_250_C": {"equation": "pyridine → C₅H₄N* + H*, by C–H scission", "doubts": ["Some of these results are doubtful; see the notes after them."], "sort": "scission of one of its C–H bonds", "lengths_at_its_top_Å": {"C–H, parting": 1.66}, "bader_charge_of_the_gas's_atoms_at_its_end_e": -1.78, "barrier_eV": {"r²SCAN+rVV10": 0.82, "rev-vdW-DF2": 0.76, "optB88-vdW": 0.78, "spread": "0.06 eV (7%)"}, "top_eV": {"r²SCAN+rVV10": -2.35, "rev-vdW-DF2": -2.1, "optB88-vdW": -1.87, "spread": "0.48 eV (20%)"}, "reaction_energy_eV": {"r²SCAN+rVV10": -3.29, "rev-vdW-DF2": -2.95, "optB88-vdW": -2.74, "spread": "0.55 eV (17%)"}, "vibrations": "calculated", "log10_prefactor_per_second_at_250_C": 13.4, "notes_on_the_results": {"doubts": ["By r²SCAN+rVV10 at 250 °C its H could return within a second, so its rate holds only if that H is carried off."]}}, "log10_rate_of_the_fastest_reaction_per_site_per_second": {"r²SCAN+rVV10": [4.9, 5.4, 5.4], "rev-vdW-DF2": [5.3, 5.4, 5.4], "optB88-vdW": [5.2, 5.4, 5.4], "spread": [0.4, 0.0, 0.0]}}, "SiO₂": {"cell": "1.45 nm², 101 atoms before the gas, 1×1 k-points and 540 eV", "whole_molecule": {"held_by": "1 hydrogen bond between its N and the face's H", "shortest_distances_Å": {"its N to the face's H": 1.55}, "bader_charge_of_the_bound_molecule_e": 0.1, "binding_energy_eV": {"r²SCAN+rVV10": -1.17, "rev-vdW-DF2": -1.15, "optB88-vdW": -1.32, "HSE06-D3(BJ)": -1.28, "ωB97M-V": -1.12, "spread": "0.20 eV (17%)"}, "vibrations": "calculated", "desorption": {"log10_prefactor_per_second_at_250_C": 16.7, "log10_rate_constant_per_second": {"r²SCAN+rVV10": [3.8, 6.3, 7.9], "rev-vdW-DF2": [4.1, 6.5, 8.1], "optB88-vdW": [2.1, 4.9, 6.8], "HSE06-D3(BJ)": [2.5, 5.3, 7.1], "ωB97M-V": [4.4, 6.7, 8.3], "spread": [2.3, 1.8, 1.5]}}}, "reactions": "None was found, of the sorts that are searched."}}, "inhibitor_layers": {"Mo(110)": {"form": "a layer of C₅H₄N from pyridine, held by N–Mo and C–Mo bonds (pyridine → C₅H₄N* + ½ H₂)", "molecules_in_the_cell": 7, "molecules_per_nm2": 4.6, "height_Å": 5.1, "bonds_to_the_face": {"C–Mo": {"for_each_molecule": 2.7, "mean_Å": 2.32}, "N–Mo": {"for_each_molecule": 2.3, "mean_Å": 2.28}}, "share_of_the_face_hidden_from_above": 0.93, "widest_opening_from_above_Å": 1.1, "widest_opening_with_one_missing_Å": 1.5, "energy_of_adding_the_first_eV": {"r²SCAN+rVV10": -2.46, "rev-vdW-DF2": -2.28, "optB88-vdW": -2.1, "spread": "0.36 eV (15%)"}, "loss_by_H₂": {"equation": "C₅H₄N* + H₂ → pyridine + H*", "doubts": ["Some of these results are doubtful; see the notes after them."], "top_eV": {"rev-vdW-DF2": 0.14, "optB88-vdW": 0.24}, "reaction_energy_with_the_by_product_in_the_gas_eV": {"r²SCAN+rVV10": 0.96, "rev-vdW-DF2": 0.82, "optB88-vdW": 0.85, "spread": "0.14 eV (15%)"}, "vibrations": "calculated", "log10_rate_per_molecule_per_second": {"r²SCAN+rVV10": [-11.6, -5.9, -2.1], "rev-vdW-DF2": [-7.7, -2.7, 0.4], "optB88-vdW": [-7.2, -2.4]}, "notes_on_the_results": {"doubts": ["Its path passes through a minimum at -1.45 eV in r²SCAN+rVV10, and its rate includes the wait there, with another state's vibrations standing in for that minimum's.", "Its saddle is DFT's version of a proposed path's top, and wasn't joined to the reactants and the product, so a higher one may lie on the way.", "The saddle relaxes back to a split H₂, whose energy is known only in r²SCAN+rVV10. The other methods' rates shift that by their median difference in 35 like losses on this face.", "The layer is crowded, in that its weakest molecule gains 1.4 eV less than a lone one in r²SCAN+rVV10. Any one molecule's loss can relieve that, so a fast loss may only thin the layer."]}}}, "SiO₂": {"form": "a layer of whole pyridine molecules (pyridine → pyridine*)", "doubts": ["Some of these results are doubtful; see the notes after them."], "molecules_in_the_cell": 3, "molecules_per_nm2": 2.1, "height_Å": 2.8, "hydrogen_bonds": {"the face's O–H to its N": {"for_each_molecule": 1.0, "mean_Å": 1.63}}, "share_of_the_face_hidden_from_above": 0.55, "widest_opening_from_above_Å": 5.6, "widest_opening_with_one_missing_Å": 5.7, "face's_protons_left_in_the_cell": {"O–H": 6}, "energy_of_adding_the_first_eV": {"r²SCAN+rVV10": -1.17, "rev-vdW-DF2": -1.15, "optB88-vdW": -1.32, "HSE06-D3(BJ)": -1.28, "ωB97M-V": -1.12, "spread": "0.20 eV (17%)"}, "notes_on_the_results": {"doubts": ["By r²SCAN+rVV10 this form wouldn't be taken up in 100 s at 100 Pa and then stay for a second, between 100 and 300 °C, so the layer may not form.", "The layer that we call full hides 55% of the face, not counting the face's own groups, and has an opening 5.6 Å wide. One more molecule can be added, and only our criterion on its energy stops the layer there."]}}}, "precursor_on_a_full_layer": {"Mo(110)": {"cell": "1.54 nm², with 158 atoms in the slab and its layer, 2×2 k-points and a cutoff of 540 eV", "whole_molecule": {"held_by": "no bond or hydrogen bond, going by distances", "shortest_distances_Å": {"its C to an inhibitor's H": 2.58}, "height_of_its_Ru_above_the_undisturbed_layer's_highest_heavy_atom_Å": 3.1, "bader_charge_of_the_bound_molecule_e": -0.01, "binding_energy_eV": {"r²SCAN+rVV10": -0.5, "rev-vdW-DF2": -0.42, "optB88-vdW": -0.62, "spread": "0.20 eV (40%)"}, "vibrations": "estimated", "desorption": {"log10_rate_constant_per_second": {"r²SCAN+rVV10": [12.9, "at once", "at once"], "rev-vdW-DF2": ["at once", "at once", "at once"], "optB88-vdW": [11.5, 12.7, "at once"]}}}, "fastest_reaction_by_r²SCAN+rVV10_at_250_C": {"equation": "Ru(tmm)(CO)₃ → C₇H₅O₃Ru* + H*, by C–H scission", "doubts": ["Some of these results are doubtful; see the notes after them."], "sort": "scission of one of its C–H bonds", "lengths_at_its_top_Å": {"C–H, parting": 1.54}, "barrier_eV": {"r²SCAN+rVV10": 2.43, "rev-vdW-DF2": 2.54, "optB88-vdW": 2.76, "spread": "0.33 eV (14%)"}, "reaction_energy_eV": {"r²SCAN+rVV10": 0.69, "rev-vdW-DF2": 1.0, "optB88-vdW": 0.98, "spread": "0.31 eV (45%)"}, "vibrations": "estimated", "log10_prefactor_per_second_at_250_C": 10.8, "notes_on_the_results": {"doubts": ["By r²SCAN+rVV10 at 250 °C its H could return within a second, so its rate holds only if that H is carried off."]}}, "log10_rate_of_the_fastest_reaction_per_site_per_second": {"r²SCAN+rVV10": [-23.7, -19.8, -17.0], "rev-vdW-DF2": [-26.2, -21.7, -18.6], "optB88-vdW": [-26.4, -21.9, -18.8], "spread": [2.7, 2.1, 1.8]}}, "SiO₂": "It wasn't calculated, since this layer isn't shown to stay at any of these temperatures, by any of the methods."}, "precursor_on_a_layer_with_one_molecule_missing": {"Mo(110)": {"cell": "1.54 nm², with 148 atoms in the slab and its layer, 2×2 k-points and a cutoff of 540 eV", "not_searched": ["No attack on the inhibitor was searched, since none of the usual sorts suits it and this precursor.", "The products of scission of its Ru–CO bond didn't keep their bonds as DFT relaxed them."], "whole_molecule": {"held_by": "no bond or hydrogen bond, going by distances", "shortest_distances_Å": {"its C to an inhibitor's C": 3.06}, "height_of_its_Ru_above_the_undisturbed_layer's_highest_heavy_atom_Å": 3.0, "bader_charge_of_the_bound_molecule_e": -0.03, "binding_energy_eV": {"r²SCAN+rVV10": -0.58, "rev-vdW-DF2": -0.44, "optB88-vdW": -0.64, "spread": "0.20 eV (34%)"}, "vibrations": "estimated", "desorption": {"log10_prefactor_per_second_at_250_C": 17.6, "log10_rate_constant_per_second": {"r²SCAN+rVV10": [11.9, 13.0, "at once"], "rev-vdW-DF2": ["at once", "at once", "at once"], "optB88-vdW": [11.2, 12.5, "at once"]}}}, "fastest_reaction_by_r²SCAN+rVV10_at_250_C": {"equation": "Ru(tmm)(CO)₃ → C₇H₅O₃Ru* + H*, by C–H scission", "doubts": ["Some of these results are doubtful; see the notes after them."], "sort": "scission of one of its C–H bonds", "lengths_at_its_top_Å": {"C–H, parting": 1.54}, "barrier_eV": {"r²SCAN+rVV10": 1.28, "rev-vdW-DF2": 1.23, "optB88-vdW": 1.28, "spread": "0.05 eV (4%)"}, "top_eV": {"r²SCAN+rVV10": 0.69, "rev-vdW-DF2": 0.78, "optB88-vdW": 0.64, "spread": "0.14 eV (20%)"}, "reaction_energy_eV": {"r²SCAN+rVV10": -0.58, "rev-vdW-DF2": -0.37, "optB88-vdW": -0.59, "spread": "0.22 eV (38%)"}, "vibrations": "estimated", "log10_prefactor_per_second_at_250_C": 11.7, "notes_on_the_results": {"doubts": ["By r²SCAN+rVV10 at 250 °C its H could return within a second, so its rate holds only if that H is carried off.", "The search moved inhibitors by up to 2.9 Å across the face, and the energies include that. No barrier to those moves was calculated, so the layer may block more than this shows."]}}, "log10_rate_of_the_fastest_reaction_per_site_per_second": {"r²SCAN+rVV10": [-8.3, -7.1, -6.3], "rev-vdW-DF2": [-9.4, -8.0, -7.0], "optB88-vdW": [-7.7, -6.6, -5.9], "spread": [1.7, 1.4, 1.1]}}, "SiO₂": "It wasn't calculated, since this layer isn't shown to stay at any of these temperatures, by any of the methods."}, "comparison": {"about": "These are calculated steps on ideal slabs, and no forecast of whether or where a film grows, even where the methods agree. A rule that we built on such steps called 22 of 50 published cases of selective deposition rightly (44%), where always saying “no selectivity” gets 25. What follows comes from the same states as the rates above. The precursor's uptake is how often an empty site gains it for at least a second. Where the bound molecule stays that long, every collision is assumed to count, less any that a calculated saddle before that state turns back. Otherwise it's the collisions times the chance of its likeliest reaction that leaves its central atom there. It has a range where a product can fall back or carry that atom off, or where the whole molecule, if it ignored its neighbours, would fill most sites but leaves within a second, as the further step that uses that state up takes a second or no time. Where r²SCAN+rVV10 has a by-product leave within that second, its calculated exit is the further step, and gives no range. By our own criterion the inhibitor stays where a lone molecule takes the layer's form within 100 s at 100 Pa, and then can't return to the gas within a second. A form that loses an H to a metal, or an acidic one to a bare metallic nitride's N or a metal's adsorbed O (whose hop to the metal is assumed), stays instead unless it's over 0.2 eV uphill in free energy, with that H adsorbed or gone as H₂ at 0.1 Pa, and always where we lack the H's energy. The layer is then taken to be complete, unless heat removes one of its molecules, or takes one over the top of a scission on a metal (other than a β hydrogen's), within a second, which may only thin it, and the precursor then has no rate. Nor has it where a form that wouldn't last crosses such a top, or loses one of two fragments other than H, sooner than it returns to the gas. Otherwise, where no form stays the surface is taken to be clean, though a few molecules may still break there, and where only another form does, whose layer wasn't calculated, the precursor has no rate. A layer is full by our own cut-off on what a further molecule gains, and a missing molecule's site is as it was before the inhibitor came. Further bonds, cross-links and reactions of a molecule's leftover ligands are left out, and only a few sorts of loss were searched. A form that has given off a by-product is assumed not to return, though on a hydroxylated oxide it might, by taking a neighbouring OH's proton.", "the_inhibitor's_fate": {"Mo(110)": {"note": "These leave out its decomposition, which has no calculated rate.", "r²SCAN+rVV10": ["stays unless it decomposes", "stays unless it decomposes", "stays unless it decomposes"], "rev-vdW-DF2": ["stays unless it decomposes", "stays unless it decomposes", "stays unless it decomposes"], "optB88-vdW": ["stays unless it decomposes", "stays unless it decomposes", "stays unless it decomposes"]}, "SiO₂": {"r²SCAN+rVV10": ["doesn't stay", "doesn't stay", "doesn't stay"], "rev-vdW-DF2": ["doesn't stay", "doesn't stay", "doesn't stay"], "optB88-vdW": ["doesn't stay", "doesn't stay", "doesn't stay"], "HSE06-D3(BJ)": ["doesn't stay", "doesn't stay", "doesn't stay"], "ωB97M-V": ["doesn't stay", "doesn't stay", "doesn't stay"]}}, "log10_of_the_precursor's_uptake_on_Mo(110)_over_that_on_SiO₂": {"without the inhibitor": {"r²SCAN+rVV10": [7.6, 8.0, "7.0 to 9.6"], "rev-vdW-DF2": [8.5, "7.9 to 9.6", "7.5 to 11.0"], "optB88-vdW": [4.5, "4.7 to 6.4", "4.8 to 8.3"], "spread": [4.0, 3.3, 2.7]}}, "at_250_C": {"the inhibitor": "By r²SCAN+rVV10, on Mo(110) the inhibitor stays unless it decomposes, and on SiO₂ it doesn't stay. On Mo(110) no rate is given for the layer's loss by heat.", "without the inhibitor": "By r²SCAN+rVV10, on Mo(110) the precursor binds by 5.7 eV and stays, and is assumed to be taken up at every collision, which is an upper limit, as any barrier on its way in is left out. On Mo(110) its bound state already has a bond far longer than in the gas, and so is partly reacted. On SiO₂ the precursor is taken up by reacting (O–H* + Ru(tmm)(CO)₃ → O–Ru(CO)₃(tmm·H)*), at about 10^-4 s⁻¹. Its calculated uptake is at least tenfold faster on Mo(110) by all 3 methods."}}}